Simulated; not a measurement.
{"material": "amorphous Si₀.₆Ca₀.₄O₁.₆ on Si₃Ge", "family": "amorphous insulators on silicon, germanium and other cubic channels", "design": {"channel": "Si3Ge", "host": "Si", "guest": "Ca", "share": 0.4, "nitrogen": 0}, "what": "one periodic stack of amorphous Si₀.₆Ca₀.₄O₁.₆ and Si₃Ge(001), with two interfaces", "formula": "Ca20Ge24O96Si94", "method": "A stack is periodic, with two abrupt interfaces on Si₃Ge(001), and has no native oxide, interlayer, hydrogen or fixed charge. The insulator has just enough extra anions to take the electrons of the faces' cut bonds. The channel is an unstrained, ordered cell of eight atoms, and not a random alloy. The insulator was melted and quenched between the faces by the learned potential PET-MAD, with every mass set to 25 u, under restraints that keep the channel whole, its back bonds free of anions, the anions apart and the film unpolarised. Then r²SCAN relaxed it for up to about eight steps at one k-point, with the channel's inner planes held, and lined up the two sides by the potentials at their atoms. The insulator's edges are medians over 6 cells of the glass alone, which PET-MAD quenched and r²SCAN relaxed. They are from PBE0 with 1/ε∞ of exact exchange, in one snapshot of PET-MAD's zero-point and 300 K vibrations. The channel's edges are HSE06's at r²SCAN's lattice, with the valence edge raised as spin–orbit coupling raises r²SCAN's. The code is our DFT code, but for the channel's lattice and spin–orbit shift and the glass's ε∞, which are VASP's.", "check_against_measurements": {"summary": "This method failed its check, against internal photoemission from one group on 12 channels and photoemission from seven groups on silicon. Between channels, a change in the insulator's conduction edge over the channel's valence edge was 0.68 eV off (root mean square), where 0.5 was allowed and predicting no change gives 0.70. A change of insulator was 0.69 eV off for electrons, against 0.64, and 0.87 for holes, against 0.92. Without silica, both were about twice as far off as predicting no change. Against internal photoemission, the conduction edges of insulators other than silica lay 0.5 eV too low on silicon, on average, and 0.5 eV too high on germanium. Barriers for holes were 0.7 eV too high on average, and Al₂O₃'s and HfO₂'s on silicon 0.9 to 2.3 eV too high. Nine of the alloy channels weren't compared, SiGe among them. The channel's gap, which the barrier for electrons subtracts, is unchecked, as are the density, the permittivity and the bonds.", "properties": {}}, "caveats": ["The potential feels no long-range field, and it sets where the ions near the interface end up, and so the interface's dipole. Melting eight pairs again in r²SCAN moved their mean barriers by up to 0.7 eV, and the standard errors leave that out.", "A stack has a gap if r²SCAN gives it over 0.3 eV at its one k-point. The others are averaged in, and the mean is unsound if they are the majority.", "By our own rule, a cell is partly crystallised if its cations' strongest Bragg peak is over half a perfect crystal's. Glassy ones have 0.15 to 0.4 of it, and some lie between.", "The hybrid's gaps of these glasses can miss those of real films by about 2 eV either way. Silica's is 9.9 eV against a measured 8.9 (Afanas'ev and Stesmans, 2000)."], "against_photoemission": "This very pair wasn't compared. In the check's Si₀.₆Hf₀.₄O₂ on Si, the insulator's conduction edge over the channel's valence edge is 0.28 eV above one group's measured value, and the barrier for holes is 1.22 eV above one group's measured value. In the check's SiO₂ on Si, the insulator's conduction edge over the channel's valence edge is 0.11 eV below the median of 3 series of measurements (whose values span 0.2 eV), and the barrier for holes is 1.13 eV above the median of 5 series of measurements (whose values span 0.5 eV). This design may miss by another amount.", "this_stack": {"electron_barrier_ev": 2.129, "hole_barrier_ev": 4.841, "r2scan_gap_at_one_k_point_ev": 0.564}, "mean_of_all_stacks": {"electron_barrier_ev": 2.541, "hole_barrier_ev": 4.429, "percent_with_a_gap": 90.0}, "partly_crystallised": false, "strongest_bragg_peak_of_the_cations": 0.216, "mean_atom_of_the_channel_faces": {"bonds_to_insulator_anions": 2.062, "bonds_to_insulator_cations": 0.0, "bonds_along_the_face": 0.0, "share_with_under_four_bonds": 0.062}, "largest_force_left_ev_angstrom": 0.154, "quench_ps": 13.8, "structure_from_learned_potential": {"lattice_angstrom": [[10.99, 0.0, 0.0], [0.0, 10.99, 0.0], [0.0, 0.0, 34.172]], "sites_fractional": [["Si", 0.0234, 0.0203, 0.3989], ["Si", 0.2267, 0.232, 0.4053], ["Si", 0.0228, 0.5391, 0.4021], ["Si", 0.2355, 0.736, 0.401], ["Si", 0.517, 0.0348, 0.4038], ["Si", 0.739, 0.2303, 0.4073], ["Si", 0.5386, 0.5266, 0.4084], ["Si", 0.7194, 0.7485, 0.3963], ["Ge", 0.119, 0.3774, 0.3658], ["Si", 0.3756, 0.1384, 0.3637], ["Ge", 0.1286, 0.8749, 0.3607], ["Si", 0.3852, 0.6237, 0.3662], ["Ge", 0.6336, 0.3781, 0.3667], ["Si", 0.8775, 0.1317, 0.3631], ["Ge", 0.6053, 0.8846, 0.3594], ["Si", 0.8768, 0.6399, 0.3629], ["Si", 0.9998, 0.253, 0.3222], ["Ge", 0.2577, 0.0058, 0.3219], ["Si", 0.0006, 0.7537, 0.3207], ["Ge", 0.2545, 0.5001, 0.3241], ["Si", 0.5037, 0.2576, 0.3233], ["Ge", 0.7527, 0.0019, 0.3221], ["Si", 0.4932, 0.7473, 0.321], ["Ge", 0.7555, 0.503, 0.3231], ["Si", 0.1236, 0.1264, 0.2814], ["Si", 0.3764, 0.3736, 0.2814], ["Si", 0.1236, 0.6264, 0.2814], ["Si", 0.3764, 0.8736, 0.2814], ["Si", 0.6236, 0.1264, 0.2814], ["Si", 0.8764, 0.3736, 0.2814], ["Si", 0.6236, 0.6264, 0.2814], ["Si", 0.8764, 0.8736, 0.2814], ["Si", 0.9986, 0.0014, 0.2421], ["Si", 0.2514, 0.2486, 0.2421], ["Si", 0.9986, 0.5014, 0.2421], ["Si", 0.2514, 0.7486, 0.2421], ["Si", 0.4986, 0.0014, 0.2421], ["Si", 0.7514, 0.2486, 0.2421], ["Si", 0.4986, 0.5014, 0.2421], ["Si", 0.7514, 0.7486, 0.2421], ["Ge", 0.1236, 0.3736, 0.2019], ["Si", 0.3764, 0.1264, 0.2019], ["Ge", 0.1236, 0.8736, 0.2019], ["Si", 0.3764, 0.6264, 0.2019], ["Ge", 0.6236, 0.3736, 0.2019], ["Si", 0.8764, 0.1264, 0.2019], ["Ge", 0.6236, 0.8736, 0.2019], ["Si", 0.8764, 0.6264, 0.2019], ["Si", 0.9986, 0.2486, 0.1608], ["Ge", 0.2514, 0.0014, 0.1608], ["Si", 0.9986, 0.7486, 0.1608], ["Ge", 0.2514, 0.5014, 0.1608], ["Si", 0.4986, 0.2486, 0.1608], ["Ge", 0.7514, 0.0014, 0.1608], ["Si", 0.4986, 0.7486, 0.1608], ["Ge", 0.7514, 0.5014, 0.1608], ["Si", 0.1236, 0.1264, 0.1206], ["Si", 0.3764, 0.3736, 0.1206], ["Si", 0.1236, 0.6264, 0.1206], ["Si", 0.3764, 0.8736, 0.1206], ["Si", 0.6236, 0.1264, 0.1206], ["Si", 0.8764, 0.3736, 0.1206], ["Si", 0.6236, 0.6264, 0.1206], ["Si", 0.8764, 0.8736, 0.1206], ["Si", 0.001, 0.9999, 0.0821], ["Si", 0.2554, 0.2398, 0.0813], ["Si", 0.9973, 0.5035, 0.0801], ["Si", 0.2577, 0.7409, 0.0822], ["Si", 0.4997, 0.0027, 0.0791], ["Si", 0.753, 0.2535, 0.0839], ["Si", 0.5051, 0.4951, 0.0808], ["Si", 0.7514, 0.7479, 0.0768], ["Ge", 0.1259, 0.3662, 0.0447], ["Si", 0.3852, 0.1319, 0.0359], ["Ge", 0.1188, 0.8603, 0.0451], ["Si", 0.4079, 0.6459, 0.043], ["Ge", 0.6244, 0.3519, 0.0383], ["Si", 0.8852, 0.1395, 0.0458], ["Ge", 0.6193, 0.8793, 0.0353], ["Si", 0.8788, 0.6227, 0.0346], ["Si", 0.9794, 0.2764, 0.0007], ["Ge", 0.2624, 0.9705, 0.007], ["Si", 0.0009, 0.7621, 0.9954], ["Ge", 0.2872, 0.4897, 0.0164], ["Si", 0.4078, 0.2598, 0.9776], ["Ge", 0.7094, 0.0796, 0.0111], ["Si", 0.4955, 0.83, 0.978], ["Ge", 0.7563, 0.4759, 0.9942], ["O", 0.7046, 0.441, 0.8165], ["O", 0.0358, 0.2112, 0.9606], ["O", 0.5458, 0.5323, 0.868], ["Si", 0.3762, 0.2447, 0.5543], ["O", 0.0217, 0.3205, 0.5736], ["Ca", 0.248, 0.0719, 0.4763], ["O", 0.7853, 0.2541, 0.5682], ["Si", 0.0904, 0.6983, 0.5344], ["O", 0.9655, 0.2363, 0.7117], ["O", 0.8508, 0.5404, 0.5102], ["Si", 0.8289, 0.8107, 0.8049], ["O", 0.5037, 0.4691, 0.4493], ["Si", 0.0084, 0.1732, 0.6709], ["O", 0.9681, 0.9607, 0.4399], ["O", 0.7836, 0.6781, 0.8203], ["O", 0.9671, 0.4973, 0.4443], ["O", 0.0121, 0.0435, 0.831], ["Ca", 0.3449, 0.4375, 0.4853], ["O", 0.4082, 0.4051, 0.9885], ["O", 0.6245, 0.0893, 0.8981], ["O", 0.1835, 0.7481, 0.7711], ["O", 0.9422, 0.0015, 0.9129], ["O", 0.5179, 0.7153, 0.9501], ["O", 0.0949, 0.722, 0.9607], ["Si", 0.604, 0.9455, 0.9099], ["Si", 0.1589, 0.5965, 0.9424], ["Ca", 0.368, 0.796, 0.9019], ["Ca", 0.0358, 0.8671, 0.8727], ["Si", 0.4119, 0.763, 0.6622], ["Ca", 0.596, 0.8933, 0.4885], ["O", 0.8361, 0.0946, 0.7802], ["Si", 0.6532, 0.8069, 0.7342], ["Si", 0.5895, 0.5707, 0.6976], ["Si", 0.4222, 0.4132, 0.7552], ["O", 0.5547, 0.0781, 0.656], ["Si", 0.0779, 0.8447, 0.7635], ["O", 0.1318, 0.1124, 0.4165], ["Si", 0.0976, 0.2744, 0.5358], ["Ca", 0.6973, 0.6811, 0.9011], ["O", 0.6606, 0.5007, 0.6628], ["O", 0.6344, 0.1243, 0.4105], ["O", 0.5523, 0.8517, 0.8791], ["O", 0.9259, 0.4933, 0.7904], ["O", 0.5255, 0.8152, 0.7535], ["O", 0.0837, 0.1394, 0.5193], ["O", 0.4993, 0.2554, 0.9389], ["Si", 0.8609, 0.0657, 0.8258], ["O", 0.7081, 0.736, 0.5255], ["O", 0.7682, 0.8396, 0.7628], ["O", 0.642, 0.546, 0.5861], ["Ca", 0.1585, 0.9475, 0.6845], ["Si", 0.2613, 0.0732, 0.8714], ["O", 0.5343, 0.9513, 0.5567], ["Ca", 0.363, 0.7058, 0.746], ["Si", 0.9802, 0.4885, 0.4908], ["Ca", 0.8817, 0.162, 0.4974], ["O", 0.3496, 0.8459, 0.9868], ["O", 0.6864, 0.913, 0.6995], ["O", 0.7942, 0.2612, 0.4493], ["O", 0.3571, 0.1026, 0.5355], ["Ca", 0.6515, 0.4324, 0.5339], ["O", 0.8727, 0.3585, 0.98], ["Ca", 0.4814, 0.5173, 0.9336], ["Si", 0.624, 0.9496, 0.6571], ["O", 0.8281, 0.1805, 0.8514], ["Ca", 0.8692, 0.0012, 0.7254], ["O", 0.3851, 0.2966, 0.7277], ["O", 0.2381, 0.9313, 0.8781], ["O", 0.3427, 0.6416, 0.4956], ["O", 0.9042, 0.7559, 0.4783], ["O", 0.2715, 0.2394, 0.9605], ["Si", 0.8229, 0.5306, 0.8217], ["Si", 0.8915, 0.3118, 0.597], ["O", 0.0855, 0.2291, 0.7836], ["O", 0.274, 0.2666, 0.4486], ["O", 0.1268, 0.9898, 0.7673], ["O", 0.1504, 0.7986, 0.5054], ["O", 0.2422, 0.3102, 0.5423], ["O", 0.7891, 0.6807, 0.6267], ["Si", 0.3907, 0.9611, 0.5481], ["O", 0.1844, 0.0177, 0.9633], ["Si", 0.7372, 0.5437, 0.6225], ["Ca", 0.6253, 0.1205, 0.5924], ["O", 0.8444, 0.4433, 0.6131], ["O", 0.2966, 0.4943, 0.7594], ["Si", 0.8507, 0.9495, 0.9445], ["O", 0.6921, 0.5219, 0.9502], ["Ca", 0.9134, 0.8431, 0.6346], ["O", 0.0196, 0.3503, 0.501], ["O", 0.1348, 0.6317, 0.4137], ["O", 0.3397, 0.7211, 0.6233], ["Si", 0.5682, 0.4225, 0.8379], ["Si", 0.9758, 0.6072, 0.8849], ["Ca", 0.6351, 0.7655, 0.5873], ["O", 0.3671, 0.8853, 0.5069], ["O", 0.4179, 0.2232, 0.5988], ["O", 0.5317, 0.8357, 0.6458], ["O", 0.1638, 0.1518, 0.8983], ["O", 0.2836, 0.6202, 0.9198], ["O", 0.6353, 0.6409, 0.4158], ["O", 0.3294, 0.8358, 0.6921], ["O", 0.0158, 0.846, 0.7211], ["O", 0.1761, 0.6908, 0.5722], ["Si", 0.8427, 0.6929, 0.517], ["Si", 0.2283, 0.7931, 0.602], ["O", 0.0742, 0.6543, 0.8534], ["Si", 0.2876, 0.7698, 0.4874], ["O", 0.6811, 0.6739, 0.7146], ["O", 0.2414, 0.1082, 0.8257], ["O", 0.7315, 0.8827, 0.9253], ["O", 0.932, 0.2324, 0.6345], ["Ca", 0.1237, 0.5712, 0.7986], ["O", 0.4773, 0.3974, 0.8001], ["O", 0.8089, 0.924, 0.8352], ["O", 0.4699, 0.9925, 0.4457], ["O", 0.7234, 0.9463, 0.6219], ["O", 0.9504, 0.7259, 0.5495], ["O", 0.5157, 0.9518, 0.9492], ["O", 0.2757, 0.8088, 0.4412], ["O", 0.7952, 0.9758, 0.4931], ["O", 0.8717, 0.5127, 0.8665], ["O", 0.9706, 0.0295, 0.6686], ["O", 0.1214, 0.8432, 0.6289], ["Ca", 0.1744, 0.2991, 0.7303], ["O", 0.9047, 0.8631, 0.9789], ["O", 0.0871, 0.57, 0.5103], ["O", 0.1777, 0.5074, 0.9789], ["O", 0.7488, 0.8449, 0.4328], ["O", 0.1622, 0.1762, 0.6728], ["O", 0.4744, 0.3234, 0.53], ["O", 0.9023, 0.7232, 0.9005], ["Ca", 0.8865, 0.2908, 0.7736], ["Ca", 0.3916, 0.2019, 0.6645], ["Si", 0.164, 0.1512, 0.9456], ["O", 0.5355, 0.4859, 0.7323], ["Si", 0.8589, 0.8879, 0.4618], ["O", 0.0495, 0.53, 0.9179], ["O", 0.7892, 0.0733, 0.9635], ["O", 0.3957, 0.1228, 0.8829], ["O", 0.4635, 0.6391, 0.683], ["Ca", 0.8677, 0.2032, 0.9133], ["O", 0.5615, 0.2963, 0.8646], ["Si", 0.116, 0.0978, 0.8014], ["O", 0.2969, 0.9091, 0.5802], ["O", 0.9756, 0.8133, 0.7975], ["Si", 0.5185, 0.1927, 0.895]]}, "structure_after_r2scan": {"lattice_angstrom": [[10.99, 0.0, 0.0], [0.0, 10.99, 0.0], [0.0, 0.0, 34.172]], "sites_fractional": [["Si", 0.0181, 0.0179, 0.3987], ["Si", 0.22, 0.2308, 0.4029], ["Si", 0.0184, 0.535, 0.4005], ["Si", 0.2296, 0.7298, 0.4004], ["Si", 0.5085, 0.0349, 0.4027], ["Si", 0.7346, 0.224, 0.4076], ["Si", 0.5334, 0.5279, 0.4095], ["Si", 0.7135, 0.7475, 0.3954], ["Ge", 0.1136, 0.3764, 0.3639], ["Si", 0.3705, 0.1392, 0.3626], ["Ge", 0.1245, 0.8722, 0.361], ["Si", 0.3817, 0.6226, 0.3668], ["Ge", 0.6294, 0.3764, 0.3685], ["Si", 0.8735, 0.1295, 0.3634], ["Ge", 0.5996, 0.8836, 0.3587], ["Si", 0.8732, 0.6402, 0.3629], ["Si", 0.9958, 0.249, 0.3215], ["Ge", 0.2548, 0.0035, 0.3215], ["Si", 0.9983, 0.7514, 0.3203], ["Ge", 0.2535, 0.4993, 0.3235], ["Si", 0.5024, 0.2572, 0.323], ["Ge", 0.7507, 0.0003, 0.3217], ["Si", 0.4904, 0.7442, 0.3205], ["Ge", 0.7523, 0.5008, 0.3233], ["Si", 0.1236, 0.1264, 0.2814], ["Si", 0.3764, 0.3736, 0.2814], ["Si", 0.1236, 0.6264, 0.2814], ["Si", 0.3764, 0.8736, 0.2814], ["Si", 0.6236, 0.1264, 0.2814], ["Si", 0.8764, 0.3736, 0.2814], ["Si", 0.6236, 0.6264, 0.2814], ["Si", 0.8764, 0.8736, 0.2814], ["Si", 0.9986, 0.0014, 0.2421], ["Si", 0.2514, 0.2486, 0.2421], ["Si", 0.9986, 0.5014, 0.2421], ["Si", 0.2514, 0.7486, 0.2421], ["Si", 0.4986, 0.0014, 0.2421], ["Si", 0.7514, 0.2486, 0.2421], ["Si", 0.4986, 0.5014, 0.2421], ["Si", 0.7514, 0.7486, 0.2421], ["Ge", 0.1236, 0.3736, 0.2019], ["Si", 0.3764, 0.1264, 0.2019], ["Ge", 0.1236, 0.8736, 0.2019], ["Si", 0.3764, 0.6264, 0.2019], ["Ge", 0.6236, 0.3736, 0.2019], ["Si", 0.8764, 0.1264, 0.2019], ["Ge", 0.6236, 0.8736, 0.2019], ["Si", 0.8764, 0.6264, 0.2019], ["Si", 0.9986, 0.2486, 0.1608], ["Ge", 0.2514, 0.0014, 0.1608], ["Si", 0.9986, 0.7486, 0.1608], ["Ge", 0.2514, 0.5014, 0.1608], ["Si", 0.4986, 0.2486, 0.1608], ["Ge", 0.7514, 0.0014, 0.1608], ["Si", 0.4986, 0.7486, 0.1608], ["Ge", 0.7514, 0.5014, 0.1608], ["Si", 0.1236, 0.1264, 0.1206], ["Si", 0.3764, 0.3736, 0.1206], ["Si", 0.1236, 0.6264, 0.1206], ["Si", 0.3764, 0.8736, 0.1206], ["Si", 0.6236, 0.1264, 0.1206], ["Si", 0.8764, 0.3736, 0.1206], ["Si", 0.6236, 0.6264, 0.1206], ["Si", 0.8764, 0.8736, 0.1206], ["Si", 0.0021, 0.9976, 0.0821], ["Si", 0.254, 0.2384, 0.081], ["Si", 0.9975, 0.5013, 0.08], ["Si", 0.2583, 0.7393, 0.0822], ["Si", 0.499, 0.0013, 0.079], ["Si", 0.7563, 0.2513, 0.0841], ["Si", 0.5047, 0.4926, 0.0805], ["Si", 0.7511, 0.7467, 0.0768], ["Ge", 0.1222, 0.3612, 0.044], ["Si", 0.3791, 0.125, 0.0352], ["Ge", 0.1165, 0.8559, 0.0446], ["Si", 0.4055, 0.641, 0.0418], ["Ge", 0.6285, 0.3505, 0.039], ["Si", 0.8864, 0.1363, 0.0458], ["Ge", 0.6173, 0.8753, 0.036], ["Si", 0.8752, 0.6183, 0.0341], ["Si", 0.976, 0.2703, 0.0003], ["Ge", 0.2571, 0.9649, 0.0058], ["Si", 0.9965, 0.7569, 0.9959], ["Ge", 0.2821, 0.4846, 0.016], ["Si", 0.3964, 0.2508, 0.9765], ["Ge", 0.7068, 0.0782, 0.0118], ["Si", 0.4915, 0.8172, 0.9814], ["Ge", 0.7553, 0.4704, 0.9938], ["O", 0.6959, 0.4206, 0.8165], ["O", 0.0276, 0.2007, 0.9598], ["O", 0.5366, 0.5135, 0.8674], ["Si", 0.3659, 0.2443, 0.5519], ["O", 0.0118, 0.306, 0.573], ["Ca", 0.2541, 0.0673, 0.4721], ["O", 0.7887, 0.2093, 0.5698], ["Si", 0.0735, 0.6891, 0.5316], ["O", 0.9539, 0.2242, 0.7128], ["O", 0.8364, 0.5313, 0.5043], ["Si", 0.8124, 0.791, 0.8029], ["O", 0.5018, 0.4788, 0.4529], ["Si", 0.9965, 0.164, 0.6717], ["O", 0.9607, 0.9612, 0.4401], ["O", 0.77, 0.658, 0.8185], ["O", 0.965, 0.4825, 0.4418], ["O", 0.0001, 0.0185, 0.8293], ["Ca", 0.3224, 0.4329, 0.4817], ["O", 0.4009, 0.3958, 0.9875], ["O", 0.6128, 0.0758, 0.8982], ["O", 0.1622, 0.7243, 0.7656], ["O", 0.9321, 0.9908, 0.9122], ["O", 0.5132, 0.7047, 0.9519], ["O", 0.0857, 0.7145, 0.9597], ["Si", 0.5949, 0.9329, 0.9116], ["Si", 0.1501, 0.5883, 0.9419], ["Ca", 0.3545, 0.7957, 0.9094], ["Ca", 0.0246, 0.8509, 0.874], ["Si", 0.3953, 0.7495, 0.6589], ["Ca", 0.5851, 0.8924, 0.4853], ["O", 0.8254, 0.0753, 0.7793], ["Si", 0.6357, 0.789, 0.7318], ["Si", 0.5723, 0.5561, 0.6929], ["Si", 0.4119, 0.3988, 0.7532], ["O", 0.5385, 0.0627, 0.6538], ["Si", 0.058, 0.8231, 0.7595], ["O", 0.1284, 0.1097, 0.4152], ["Si", 0.086, 0.2625, 0.5345], ["Ca", 0.6855, 0.6702, 0.9024], ["O", 0.6395, 0.4885, 0.6569], ["O", 0.6291, 0.118, 0.4112], ["O", 0.5383, 0.8392, 0.8816], ["O", 0.9164, 0.4743, 0.7905], ["O", 0.5077, 0.7939, 0.7508], ["O", 0.0763, 0.1283, 0.5175], ["O", 0.4868, 0.244, 0.9372], ["Si", 0.8494, 0.0447, 0.8248], ["O", 0.6894, 0.7182, 0.5188], ["O", 0.7491, 0.8212, 0.761], ["O", 0.6235, 0.5446, 0.5801], ["Ca", 0.145, 0.9389, 0.6836], ["Si", 0.2486, 0.0569, 0.8705], ["O", 0.5221, 0.9416, 0.5557], ["Ca", 0.3446, 0.6881, 0.7426], ["Si", 0.9681, 0.4759, 0.4883], ["Ca", 0.8662, 0.1541, 0.4999], ["O", 0.3427, 0.8384, 0.9856], ["O", 0.6679, 0.8977, 0.698], ["O", 0.7852, 0.2535, 0.4505], ["O", 0.3522, 0.0992, 0.5339], ["Ca", 0.5968, 0.4834, 0.5167], ["O", 0.8714, 0.3541, 0.9795], ["Ca", 0.473, 0.5085, 0.934], ["Si", 0.6075, 0.9343, 0.6552], ["O", 0.8201, 0.1606, 0.8503], ["Ca", 0.8504, 0.9866, 0.7239], ["O", 0.3724, 0.2821, 0.7263], ["O", 0.2236, 0.9162, 0.8786], ["O", 0.3365, 0.6367, 0.4978], ["O", 0.8915, 0.7484, 0.4734], ["O", 0.2604, 0.2326, 0.9589], ["Si", 0.8126, 0.512, 0.8214], ["Si", 0.881, 0.2916, 0.5958], ["O", 0.0745, 0.205, 0.7828], ["O", 0.2685, 0.2658, 0.4462], ["O", 0.112, 0.966, 0.7649], ["O", 0.1377, 0.7873, 0.5029], ["O", 0.229, 0.304, 0.5406], ["O", 0.7769, 0.6632, 0.623], ["Si", 0.3785, 0.9564, 0.5472], ["O", 0.1803, 0.008, 0.9612], ["Si", 0.7181, 0.5292, 0.6162], ["Ca", 0.6176, 0.1098, 0.5906], ["O", 0.8184, 0.4223, 0.6069], ["O", 0.2868, 0.4803, 0.7578], ["Si", 0.8421, 0.9414, 0.9448], ["O", 0.6857, 0.5096, 0.9496], ["Ca", 0.8987, 0.8256, 0.6379], ["O", 0.0056, 0.3393, 0.5005], ["O", 0.1317, 0.6237, 0.4144], ["O", 0.3196, 0.7112, 0.6205], ["Si", 0.5576, 0.4053, 0.8368], ["Si", 0.9645, 0.5924, 0.8843], ["Ca", 0.6296, 0.7583, 0.5837], ["O", 0.3533, 0.8815, 0.5062], ["O", 0.408, 0.2219, 0.5964], ["O", 0.5169, 0.8201, 0.643], ["O", 0.153, 0.1407, 0.8966], ["O", 0.2745, 0.6132, 0.9192], ["O", 0.6322, 0.6409, 0.4169], ["O", 0.3145, 0.8224, 0.6894], ["O", 0.9957, 0.8301, 0.717], ["O", 0.1546, 0.6876, 0.5704], ["Si", 0.8281, 0.682, 0.5111], ["Si", 0.2106, 0.7886, 0.5999], ["O", 0.0598, 0.6414, 0.8519], ["Si", 0.278, 0.7628, 0.4871], ["O", 0.6644, 0.6591, 0.7101], ["O", 0.2299, 0.0828, 0.8241], ["O", 0.7246, 0.8717, 0.9256], ["O", 0.9259, 0.233, 0.6367], ["Ca", 0.1125, 0.554, 0.7984], ["O", 0.4695, 0.3849, 0.7977], ["O", 0.7946, 0.9038, 0.8335], ["O", 0.4561, 0.996, 0.445], ["O", 0.7114, 0.9302, 0.6215], ["O", 0.9315, 0.7159, 0.5445], ["O", 0.5129, 0.9404, 0.9518], ["O", 0.2731, 0.7997, 0.4409], ["O", 0.7855, 0.9649, 0.4936], ["O", 0.8632, 0.4951, 0.8661], ["O", 0.9556, 0.0213, 0.6687], ["O", 0.1056, 0.8379, 0.6278], ["Ca", 0.1625, 0.2833, 0.7306], ["O", 0.9, 0.8577, 0.9791], ["O", 0.0739, 0.5584, 0.5088], ["O", 0.1715, 0.5001, 0.9783], ["O", 0.7391, 0.8502, 0.4306], ["O", 0.1501, 0.1635, 0.6738], ["O", 0.4549, 0.3293, 0.5263], ["O", 0.8893, 0.7072, 0.8998], ["Ca", 0.8761, 0.2722, 0.7747], ["Ca", 0.3798, 0.1948, 0.6618], ["Si", 0.1553, 0.1416, 0.9441], ["O", 0.5216, 0.4709, 0.7282], ["Si", 0.8503, 0.8856, 0.4602], ["O", 0.0422, 0.5198, 0.9172], ["O", 0.7809, 0.0663, 0.9629], ["O", 0.3834, 0.1051, 0.8823], ["O", 0.4446, 0.6239, 0.6793], ["Ca", 0.8596, 0.1915, 0.9124], ["O", 0.5459, 0.2768, 0.8619], ["Si", 0.1042, 0.0727, 0.7997], ["O", 0.2822, 0.905, 0.579], ["O", 0.9572, 0.7929, 0.7935], ["Si", 0.5057, 0.1773, 0.8941]]}, "definitions": "The barrier for holes is the channel's valence edge less the insulator's, and that for electrons is the insulator's conduction edge less the channel's. By our own rule, the glass's valence edge passes over one filled level for every 20 anions, which in oxides usually puts it 0.2 to 0.7 eV under the highest, and with nitrogen can put it further. Its conduction edge passes over up to as many empty levels that are spread over fewer than ten atoms.", "run_times": ["r²SCAN and HSE06 on the channel's crystal in our DFT code (8 atoms): 120 s on 16 vCPUs (Intel Xeon).", "melt, quench and vibrations of the glass with PET-MAD, 6 runs (117 atoms): 1,856 to 2,880 s each on 4 vCPUs (AMD EPYC).", "r²SCAN relaxation of the glass in our DFT code, 6 runs (117 atoms): 149 to 402 s each on 16 vCPUs (AMD EPYC).", "levels of the glass in our DFT code, once with HSE06 and twice with dielectric-dependent PBE0, 6 runs (117 atoms): 276 to 575 s each on 16 vCPUs (AMD EPYC).", "melt and quench of the insulator on the channel with PET-MAD, 10 runs (234 atoms): 1,043 to 1,129 s each on 16 vCPUs (AMD EPYC).", "r²SCAN relaxation of the stack in our DFT code, 10 runs (234 atoms): 159 to 394 s each on 16 vCPUs (AMD EPYC, Intel Xeon)."]}